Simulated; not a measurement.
{"formula": "TlCl", "space_group": "Pm-3m", "property": "the elastic constants, and the bulk, shear and Young's moduli", "method": {"name": "small strains, starting from the crystal as relaxed in BLYP", "program": "our DFT code", "run_in": "BLYP", "as_run": ["Our DFT code strained the relaxed crystal, in BLYP."], "in_general": "The cell is strained slightly along each independent direction, its atoms are relaxed, and the elastic constants are read from the stresses, in the ground state's own method and magnetic order. The moduli are Hill's means for a dense polycrystal at 0 K. They say how a perfect crystal gives at first, and nothing of when it yields or breaks. Our DFT code, VASP or ABINIT gives the forces and stresses, and our own scripts fit the constants to them. Outside our DFT code they also relax the atoms, and they correct VASP's stress for its cutoff."}, "notes": ["Our DFT code strained the relaxed crystal, in BLYP."], "caution": "Some of these results are doubtful; see the notes after them.", "structure": {"cell": {"a": 4.018}, "sites": [["Tl", "1a", 0, 0, 0], ["Cl", "1b", 0.5, 0.5, 0.5]], "relaxed_in": "BLYP", "starting_structure": "a measured one from the Crystallography Open Database"}, "values": {"bulk_modulus_in_GPa": 18, "shear_modulus_in_GPa": 4, "Young's_modulus_in_GPa": 12}, "notes_on_the_results": {"notes": ["Elastic constants in GPa (atoms relaxed under strains of about 1%): C₁₁ = 35.6, C₁₂ = 9.3, C₄₄ = 1.6.", "A polycrystal, by Hill's mean: bulk modulus 18.0 GPa, shear modulus 4.3 GPa, Young's modulus 12.0 GPa, Poisson's ratio 0.39. The crystal is so anisotropic that the mean is only a rough guide, since Reuss's and Voigt's bounds put the shear modulus between 2.4 and 6.2 GPa."]}, "run_times": {"this_calculation": ["Our DFT code, BLYP relaxation in a fixed cell for the elastic constants, 2 runs (2 atoms, 7×7×7 k-mesh, 1 step): 1 s each on 4 vCPUs (Intel Xeon)."]}}